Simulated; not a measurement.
{"formula": "SrIr4Si3", "space_group": "P4/mmm", "property": "plasma frequency and Fermi velocity", "method": {"name": "r²SCAN", "program": "The DFT code and BoltzTraP2 26.3.1", "known_error": "In our tests on 28 metals, its plasma frequencies missed the measured ones by 13% in the median and were mostly too high, most of all in the magnets Fe and FeSn, at 1.7 and 2.6 times the measured."}, "notes": ["BoltzTraP2 interpolated the bands from 369 irreducible k-points. The sums over the Fermi surface are at 300 K, without spin–orbit coupling. The plasma frequency is Drude's, unscreened. All electrons are taken to have one mean free path λ, which isn't calculated. Correlations that make electrons heavier are left out."], "values": {"plasma_frequency_eV": 4.92, "rms_fermi_velocity_1e5_m_per_s": 6.68, "resistivity_times_mean_free_path_1e-16_ohm_m2": 14.3, "lowest_plasma_frequency_eV": 4.61, "highest_plasma_frequency_eV": 5.08, "resistivity_times_mean_free_path_along_best_axis_1e-16_ohm_m2": 14.3, "resistivity_times_mean_free_path_along_worst_axis_1e-16_ohm_m2": 14.4}, "structure": {"cell": {"a": 4.061, "c": 8.043}, "sites": [["Sr", "1a", 0, 0, 0], ["Ir", "4i", 0, 0.5, 0.3227], ["Si", "1b", 0, 0, 0.5], ["Si", "2h", 0.5, 0.5, 0.1752]], "relaxed_in": "r²SCAN", "starting_structure": "a calculated one from the Alexandria database"}, "ground_state": {"method": "r²SCAN", "program": "dft", "energy_above_hull_meV_per_atom": 28, "magnetic_order": "none"}, "notes_on_the_results": {"notes": ["The plasma frequency is 5.08 eV in the ab plane and 4.61 along c, with a root mean square of 4.92. On their own k-mesh, these sums have 0.34 states per eV and atom at the Fermi level.", "The resistivity times λ is 14.3 × 10⁻¹⁶ Ω m² in the ab plane and 14.4 along c, with a harmonic mean of 14.3."]}, "run_times": {"this_property": ["r²SCAN single point with band energies, 2 runs (8 atoms, 384 k-points): 15 s (bands at 65 k-points) and 16 s (bands at 160 k-points) on 4 vCPUs (AMD EPYC).", "r²SCAN single point with band energies, 3 runs (8 atoms, 384 k-points): from 7 s (bands at 320 k-points) to 10 s (bands at 369 k-points) on 16 vCPUs (AMD EPYC), summing to 25 s.", "BoltzTraP2, band interpolation and Boltzmann transport, 3 runs (8 atoms, 7 bands): from 10 s (369 irreducible k-points) to 11 s (160 irreducible k-points) on 4 vCPUs (Intel Xeon), summing to 32 s.", "Together these used 11 vCPU-minutes."]}}